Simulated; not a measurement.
{"formula": "UAl3", "space_group": "Pm-3m", "property": "relaxed structure and ground state", "method": {"name": "PBEsol", "program": "VASP 6.6.1", "in_general": "The crystal is relaxed with density functional theory in VASP, a plane-wave PAW code, using PBEsol, a GGA functional, with spin. DFT starts from a learned potential's guess (PET-MAD or PET-OMat) where that lies near the starting structure, and from the starting structure too where the guess goes far. A few collinear magnetic orders are tried wherever a moment survives, and the relaxation keeps the starting symmetry unless such an order lowers it. All this is at 0 K, for perfectly ordered crystals, without zero-point energy, spin–orbit coupling, a Hubbard U or long-range dispersion forces. VASP gives the energies, forces and stresses, and our own optimiser moves the atoms and the cell, with the stress corrected for the finite cutoff.", "caveats": ["The moments on uranium are the spins alone, without the orbital moment, which opposes the spin and is usually as large or larger. The real moments on uranium, and their order, may be quite different, and in many such metals they vanish.", "Spin–orbit coupling, which is left out, splits the 5f bands of uranium, and DFT can miss strong correlation in them, so the real states at the Fermi level may be quite different."]}, "notes": ["The moments on uranium are the spins alone, without the orbital moment, which opposes the spin and is usually as large or larger. The real moments on uranium, and their order, may be quite different, and in many such metals they vanish.", "Uranium has no stable isotope, so this crystal is radioactive."], "caution": "Some of these results are doubtful; see the notes after them.", "structure": {"cell": {"a": 4.223}, "sites": [["U", "1a", 0, 0, 0], ["Al", "3c", 0, 0.5, 0.5]], "relaxed_in": "PBEsol", "starting_structure": "a calculated one from the Materials Project", "before_relaxation": {"space_group": "Pm-3m", "cell": {"a": 4.28}, "sites": [["U", "1a", 0, 0, 0], ["Al", "3c", 0, 0.5, 0.5]]}}, "values": {"volume_Å3_per_atom": 18.83, "density_g_per_cm3": 7.03, "formation_energy_eV_per_atom": -0.061, "band_gap_eV": 0.0, "magnetic_order": "antiferromagnetic", "net_spin_moment_μB_per_formula_unit": 0.0, "largest_atomic_spin_moment_μB": 1.85}, "notes_on_the_results": {"notes": ["Relaxed UAl₃: space group Pm-3m, 4 atoms in the primitive cell, 18.83 Å³ per atom, 7.03 g/cm³", "Neighbours: U has 12 Al at 2.99 Å [cuboctahedron]. Al has 4 U at 2.99 Å and 8 Al at 2.99 Å [cuboctahedron].", "Formation energy: −0.061 eV per atom, from α-U (space group Cmcm) and fcc Al (space group Fm-3m).", "Magnetism: antiferromagnetic, with no net moment. Spins are opposed in all of the U–U pairs at 4.22 Å and in none at 5.97 Å. The spins form alternating (111) layers, 2.4 Å apart. The moments within atomic spheres, whose radii are about 0.4 of each atom's shortest bond and so grow with it, are U ±1.85 μB.", "This is the lowest state found from five collinear starts. On the structure relaxed from parallel spins, rougher runs with fewer k-points give the states these energies in meV per U, by the share of U–U pairs that are opposed: this order (all at 4.21 Å), −47; parallel, 0; 1/3 at 4.21 Å, +9.7; 2/3 at 4.21 Å, +15.7. With each relaxed and with the full k-points, this state lies 31 meV per U below parallel spins. The list leaves out the state without moments, which lies at +89.", "The fillings of the 5f orbitals in these states weren't compared, so some of the difference between them may not be a coupling of the spins. A test from parallel spins can end in the filling that they have here, and so can't rule that out.", "Band gap (PBEsol): none, so it is a metal. The density of states at the Fermi level, averaged over about 0.1 eV, is 2.20 per eV per atom. Spin–orbit coupling, which is left out, splits the 5f bands of uranium, and DFT can miss strong correlation in them, so the real states at the Fermi level may be quite different."]}, "run_times": {"this_calculation": ["VASP, PBEsol single point, 9 runs: from 6 s (4 atoms, 500 k-points, light settings) to 99 s (8 atoms, 7×7×7 k-mesh, spin-polarised) on 16 vCPUs, summing to 4.3 min.", "The learned potential PET-OMat, finite-difference Hessian to precondition DFT's relaxation, 3 runs: from 7 s (8 atoms) to 13 s (4 atoms) on 4 vCPUs, summing to 28 s.", "VASP, PBEsol relaxation, 4 runs (spin-polarised): from 27 s (4 atoms, 256 k-points, 2 steps) to 5.7 min (8 atoms, 7×7×7 k-mesh, 3 steps) on 16 vCPUs (AMD EPYC), summing to 8.7 min.", "VASP, PBEsol single point with band energies (8 atoms, 7×7×7 k-mesh, bands at 47 k-points, spin-polarised): 88 s on 16 vCPUs (AMD EPYC).", "Together these used 3.9 vCPU-hours."]}}